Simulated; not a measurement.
{"formula": "C16H6CoN10", "space_group": "P2_1/c", "property": "Bader charges", "method": {"name": "r²SCAN+rVV10, with Bader's analysis of the density", "program": "our DFT code", "known_error": "In our tests on over 100 crystals, our DFT code's and VASP's mean charges of an element differed by 0.01 e in the median, and by about 0.3 e at most, in perchlorates, where our DFT code's match a calculation with all the electrons."}, "notes": ["Sites are numbered by element in the order of the structure's list, and are given only where an element's atoms differ by 0.05 e or more.", "A Bader charge is not an oxidation state: in a salt it's usually smaller, and in an alloy it also counts how the atoms share the space.", "Our own script averages the atoms' charges, and gives any maximum of the density on a bond between two like atoms of a non-metal or metalloid to those atoms.", "The remaining notes are on the crystal's structure and ground state.", "Without a U, the gap in r²SCAN+rVV10 of a compound with moments on an open d shell can be several times too narrow.", "r²SCAN+rVV10 can choose the wrong magnetic order, or give one to a crystal that really has none."], "values": {"mean_charges_e": {"Co": 1.48, "C": 0.67, "N": -1.29, "H": 0.12}, "charges_of_unlike_sites_e": {"C1": 0.92, "C2": 0.23, "C3": 0.25, "C4": 0.92, "C5": 0.97, "C6": 0.98, "C7": 1.0, "C8": 0.08, "N1": -1.35, "N2": -1.34, "N3": -1.18, "N4": -1.38, "N5": -1.19}, "mean_basin_volumes_Å3": {"Co": 8.8, "C": 9.1, "N": 20.3, "H": 6.1}}, "structure": {"cell": {"a": 7.39, "b": 11.33, "c": 10.795, "beta": 115.68}, "sites": [["Co", "2a", 0, 0, 0], ["C", "4e", 0.0431, 0.2356, 0.4142], ["C", "4e", 0.0889, 0.1191, 0.4008], ["C", "4e", 0.1071, 0.0311, 0.512], ["C", "4e", 0.1324, 0.0852, 0.2939], ["C", "4e", 0.1888, 0.0899, 0.6464], ["C", "4e", 0.2454, 0.5637, 1.0186], ["C", "4e", 0.347, 0.6065, 0.4289], ["C", "4e", 0.4673, 0.6656, 0.3731], ["N", "4e", 0.0077, 0.1673, 0.9307], ["N", "4e", 0.1658, 0.0552, 0.2025], ["N", "4e", 0.2553, 0.1409, 0.749], ["N", "4e", 0.2505, 0.5582, 0.4727], ["N", "4e", 0.3552, 0.637, 1.0217], ["H", "4e", 0.3772, 0.7312, 0.2973], ["H", "4e", 0.4096, 0.2102, 0.0433], ["H", "4e", 0.4711, 0.1021, 0.1744]], "relaxed_in": "r²SCAN+rVV10", "starting_structure": "a measured one from the Crystallography Open Database"}, "ground_state": {"method": "r²SCAN+rVV10", "program": "our DFT code", "energy_above_hull_meV_per_atom": 440, "magnetic_order": "antiferromagnetic"}, "notes_on_the_results": {"notes": ["The basins leave out 3% of the cell, where the density is under 0.001 electrons per bohr³.", "The remaining notes are on the crystal's structure and ground state.", "Its volume ends 12% smaller than in the measured structure from which it began. The calculation leaves out thermal and zero-point expansion."]}, "run_times": {"this_property": ["Our DFT code, r²SCAN+rVV10 single point with Bader charges (66 atoms, 48 k-points, spin-polarised): 4.3 min on 16 vCPUs (AMD EPYC)."]}}